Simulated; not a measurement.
{"formula": "Ca2AgCuF8", "space_group": "P-1", "property": "magnetic ground state among collinear orders", "method": {"name": "r²SCAN", "program": "dft", "known_error": "On insulators without a U in our tests, it told rightly whether a magnet has a net moment or is an antiferromagnet in 124 of 135, missed measured ordered moments by 0.4 μB on average, and gave an order to 9 of 22 that really have none. Its competing phases and elements may have used one too. Put on one zero, their energies agreed within 0.13 meV per atom in nine of ten, but about one magnetic run in fifty ended in another state."}, "notes": ["The moments are spins alone, and a site's is that within a sphere whose radius is about 0.4 of its atom's shortest bond.", "A label such as F1 counts that element's sites, in the structure's order."], "caution": "Some of these results are doubtful; see the notes after them.", "values": {"magnetic_order": "ferrimagnetic", "kind_of_order_is_decided_in_this_method": true, "net_moment_μB_per_formula_unit": 0.0, "site_moments_μB": {"Ag": 0.58, "Cu": -0.76, "F1": 0.09, "F2": -0.06, "F3": -0.06, "F4": 0.1}, "list_of_orders": [{"order": "the ground state's order (spins opposed in all of the Ag–Cu pairs at 3.90 Å, none of the Ag–Ag pairs at 3.91 Å and none at 5.33 Å)", "energy_meV_per_magnetic_atom": -1.0}, {"order": "spins opposed in none of the Ag–Cu pairs at 3.90 Å, all of the Ag–Ag pairs at 3.91 Å and none at 5.33 Å", "energy_meV_per_magnetic_atom": -1.0}, {"order": "spins opposed in none of the Ag–Cu pairs at 3.90 Å, all of the Ag–Ag pairs at 3.91 Å and all at 5.33 Å", "energy_meV_per_magnetic_atom": -1.0}, {"order": "parallel spins", "energy_meV_per_magnetic_atom": 0}]}, "structure": {"cell": {"a": 3.907, "b": 5.327, "c": 7.8, "alpha": 82.27, "beta": 88.85, "gamma": 82.08}, "sites": [["Ag", "1a", 0, 0, 0], ["Ca", "2i", 0.4966, 0.4894, 0.2556], ["Cu", "1b", 0, 0, 0.5], ["F", "2i", 0.0534, 0.2706, 0.7796], ["F", "2i", 0.0581, 0.2232, 0.2948], ["F", "2i", 0.4041, 0.7608, 0.4714], ["F", "2i", 0.449, 0.7467, 0.9739]], "relaxed_in": "r²SCAN", "starting_structure": "a calculated one from the Alexandria database"}, "ground_state": {"method": "r²SCAN", "program": "dft", "energy_above_hull_meV_per_atom": 37}, "notes_on_the_results": {"notes": ["By their coarse meshes of k-points, the list's energies can be several meV off.", "Spins are opposed in all of the Ag–Cu pairs at 3.90 Å and in none of the Ag–Ag pairs at 3.91 Å.", "This is the lowest state found from 13 collinear starts. The list's distances and energies, per Ag or Cu atom, are from rougher runs with fewer k-points, on the structure relaxed from parallel spins. With the full k-points, and relaxed only where that promised a gain, this state lies 1.0 meV per Ag or Cu atom below parallel spins. Relaxing this order promised next to no gain, so its structure is the one to which the parallel start relaxed. The list leaves out further states, from −1.0 up.", "Without a U, the gap in r²SCAN of a compound with moments on an open d shell can be several times too narrow."]}}